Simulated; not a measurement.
{"formula": "NpCl2F5", "space_group": "P-1", "property": "magnetic ground state among collinear orders", "method": {"name": "r²SCAN+rVV10", "program": "dft", "known_error": "On compounds of Ce, Yb and the actinides in our tests, it told rightly whether a magnet has a net moment or is an antiferromagnet in 29 of 41, and gave moments to 30 of 43 that have no magnetic order."}, "notes": ["The moments are spins alone, and a site's is that within a sphere whose radius is about 0.4 of its atom's shortest bond.", "A label such as F2 counts that element's sites, in the structure's order.", "The values with spin–orbit coupling rest on a further run, with no atom moved and the spins started along c. All the others leave it out. A small change in an actinide's spin doesn't show that the coupling matters little.", "A partly filled 5f shell has several states in r²SCAN, and a calculation can end in one that is up to 0.1 eV per atom above the lowest, with another gap and another ranking of the magnetic orders.", "The moments on neptunium are the spins alone, without the orbital moment, which opposes the spin and is usually as large or larger. The real moments on neptunium, and their order, may be quite different, or they may vanish.", "r²SCAN puts the filled 5f levels of neptunium too high and the empty ones too low, so the real gap may be much wider than r²SCAN's, as it was by 1.5 to 2 eV in our tests of three dioxides."], "caution": "Some of these results are doubtful; see the notes after them.", "structure": {"cell": {"a": 4.52, "b": 4.99, "c": 7.761, "alpha": 100.09, "beta": 84.4, "gamma": 63.28}, "sites": [["Np", "1a", 0, 0, 0], ["Cl", "2i", 0.2511, 0.4114, 0.4681], ["F", "1d", 0.5, 0, 0], ["F", "2i", 0.0123, 1.0636, 0.7535], ["F", "2i", 0.2469, 0.5415, -0.112]], "relaxed_in": "r²SCAN+rVV10", "starting_structure": "a calculated one from the Alexandria database"}, "values": {"magnetic_order": "antiferromagnetic", "kind_of_order_is_decided_in_this_method": false, "net_moment_μB_per_formula_unit": 0.0, "site_moments_μB": {"Np": [1.73, -1.73], "F2": [0.05, -0.05], "F3": [0.04, -0.04]}, "with_spin_orbit": {"sizes_of_spin_moments_μB": {"Np": 1.62}}, "without_it_on_the_same_k_points": {"sizes_of_spin_moments_μB": {"Np": 1.73}}, "list_of_orders": [{"order": "the ground state's order (spins opposed in all of the Np–Np pairs at 4.52 Å, half at 5.00 Å and all at 7.76 Å)", "energy_meV_per_magnetic_atom": -0.7}, {"order": "spins opposed in all of the Np–Np pairs at 4.52 Å, half at 5.00 Å and none at 7.76 Å", "energy_meV_per_magnetic_atom": -0.7}, {"order": "parallel spins", "energy_meV_per_magnetic_atom": 0}, {"order": "spins opposed in none of the Np–Np pairs at 4.52 Å, none at 5.00 Å and all at 7.76 Å", "energy_meV_per_magnetic_atom": 0.0}]}, "ground_state": {"method": "r²SCAN+rVV10", "program": "dft", "energy_above_hull_meV_per_atom": 48}, "notes_on_the_results": {"notes": ["By their coarse meshes of k-points, the list's energies can be several meV off.", "The lowest orders that were compared lie within 1 meV per magnetic atom of each other, so in this method the crystal would order only below about 10 K, if at all, unless other pairs of spins couple more strongly.", "The crystal's relaxation moved far from the starting structure.", "The magnetic order is undecided, since the lowest states are too close to rank with confidence. One of them has a net moment of 2.0 μB per formula unit, and the values are for another. Spins are opposed in all of the Np–Np pairs at 4.52 Å and in half at 5.00 Å. The spins form alternating (1 1 −1) layers, 3.6 Å apart. The pairs that F bridges at over 140° are Np–F–Np at 4.52 Å (180°), all opposed.", "This is the lowest state found from 13 collinear starts. The list's distances and energies, per Np, are from rougher runs with fewer k-points, on the structure relaxed from parallel spins. With the full k-points, and relaxed only where that promised a gain, this state lies 0.7 meV per Np below parallel spins. Relaxing this order promised next to no gain, so its structure is the one to which the parallel start relaxed. The list leaves out further states, from +0.2 up."]}}